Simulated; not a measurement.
{"formula": "GdCd4O(BO3)3", "space_group": "Cm", "property": "spontaneous polarisation and its reversal", "method": {"name": "r²SCAN, by the Berry phase along a path from a relaxed non-polar structure, at 0 K", "program": "The DFT code, with our own scripts for that structure, the path, the branch and the barrier", "known_error": "No measurement tests this route's polarisation, but those of 22 ferroelectric phases were typically 28% from the measured ones in our tests."}, "notes": ["The polarisation by this route is the change from the reference, a non-polar structure halfway to the reversed crystal, on the one branch that the Berry phase follows over 11 points of a path from there to the crystal, which are interpolated and not relaxed. It is the charge that this route carries, and one that moves other atoms, or turns whole molecules, can give another size or the opposite sign.", "The components add as vectors along the cell's oblique axes, and so aren't projections.", "The reference was relaxed with its symmetry held, and is given with its own axes, origin and order of sites.", "The reference is the top of the path. Another route could be easier.", "The ideal field comes from the path's steepest slope of the energy against the polarisation, with the whole crystal turning over at once. Real crystals switch at far lower fields, by moving the walls between domains, if they don't break down first.", "References were sought only in the cell of the crystal's magnetic order. An antipolar order that needs a larger cell wasn't tried, and could lie far lower, even below the crystal.", "The remaining notes are on the crystal's structure and ground state.", "The gap in r²SCAN is typically 20 to 30% too narrow, by our tests.", "r²SCAN can choose the wrong magnetic order, or give one to a crystal that really has none."], "caution": "Some of these results are doubtful; see the notes after them.", "values": {"spontaneous_polarisation_μC_per_cm2": null, "switching_barrier_upper_bound_meV_per_atom": 326, "polar_well_depth_upper_bound_meV_per_atom": null, "ideal_switching_field_upper_bound_MV_per_cm": 206, "polarisation_by_this_route_μC_per_cm2": 43.8, "its_components_along_the_axes_μC_per_cm2": {"a": -21.4, "c": 34.7}, "quanta_between_branches_μC_per_cm2": {"a": 58.7, "c": 26.1}, "shifts_along_the_polarisation_Å": {"Gd": 0.1, "Cd1": -0.11, "Cd2": 0.72, "B1": -0.16, "B2": 0.61, "O1": 0.31, "O2": -0.17, "O3": 0.57, "O4": 0.1, "O5": -0.4, "O6": -0.35}, "reference_band_gap_eV": 2.0, "reference_energy_above_the_crystal_meV_per_atom": 326, "reference_structure": {"space_group": "Cmmm", "cell": {"a": 8.381, "b": 15.115, "c": 3.409}, "sites": [["Gd", "2a", 0, 0, 0], ["Cd", "8q", 0.1992, 0.3613, 0.5], ["B", "2b", 0.5, 0, 0], ["B", "4i", 0, 0.2032, 0], ["O", "4h", 0.1866, 0, 0.5], ["O", "4i", 0, 0.4169, 0], ["O", "4j", 0, 0.2657, 0.5], ["O", "8p", 0.1417, 0.1611, 0]]}}, "structure": {"cell": {"a": 7.934, "b": 15.711, "c": 3.528, "beta": 100.12}, "sites": [["Gd", "2a", 0.0018, 0, -0.0058], ["Cd", "4b", 0.1435, 0.3874, 0.336], ["Cd", "4b", 0.2677, 0.1842, 0.6394], ["B", "2a", 0.3752, 0, 0.7082], ["B", "4b", 0.4579, 0.3036, 0.091], ["O", "2a", 0.2011, 0, 0.5849], ["O", "2a", 0.8224, 0, 0.4209], ["O", "4b", 0.0968, 0.1435, 0.0736], ["O", "4b", 0.298, 0.3255, 0.8963], ["O", "4b", 0.4614, 0.0764, 0.7691], ["O", "4b", 0.4797, 0.232, 0.3158]], "relaxed_in": "r²SCAN", "starting_structure": "a measured one from the Crystallography Open Database"}, "ground_state": {"method": "r²SCAN", "program": "dft", "energy_above_hull_meV_per_atom": 6, "magnetic_order": "antiferromagnetic"}, "notes_on_the_results": {"notes": ["The polarisation is given as this route's and not as the crystal's, since the route breaks covalent bonds of B and O, and so doesn't show that a field could reverse the crystal.", "The shifts of the crystal's sites run from the reference to the crystal, and are measured from the mean of the O atoms. The largest shift in any direction is 1.08 Å, of Cd.", "The path has a gap at every point that was calculated.", "The reference lies so high that it says little of how firmly the crystal is polar, and no depth is given for the polar well.", "The search went on to far references, which take a large shear, or a shift of over 1.2 Å for some atom or 0.56 Å as a root mean square, but any that DFT was given couldn't be relaxed, or changed too far as it relaxed."]}, "run_times": {"this_property": ["r²SCAN relaxation, 3 runs (36 atoms, 24 k-points, spin-polarised): from 14 s (2 steps) to 36 s (9 steps) on 16 vCPUs (AMD EPYC), summing to 73 s.", "r²SCAN single point, 2 runs (36 atoms, spin-polarised): 23 s (90 k-points) and 44 s (96 k-points) on 16 vCPUs (AMD EPYC).", "r²SCAN single point with band energies, 2 runs (36 atoms, 90 k-points, spin-polarised): 26 s (bands at 4 k-points) and 42 s (bands at 50 k-points) on 16 vCPUs (AMD EPYC).", "r²SCAN single point with Berry-phase polarisation, 14 runs (36 atoms, 4×4×4 k-mesh, spin-polarised): 26 to 41 s each on 16 vCPUs (AMD EPYC), summing to 8.0 min.", "r²SCAN relaxation, unconverged (36 atoms, 30 k-points, spin-polarised, 30 steps): 2.9 min on 16 vCPUs (AMD EPYC).", "Together these used 3.8 vCPU-hours."]}}